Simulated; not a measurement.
{"formula": "C2H7N4NaO2", "space_group": "Pnma", "property": "relaxed structure and formation energy", "method": {"name": "r²SCAN+rVV10", "program": "dft", "known_error": "On molecular and organic crystals with hydrogen in our tests, none with a Hubbard U, it put 14 formation energies 0.1 eV per atom below their measured enthalpies, and made volumes 5% too small, on average. Its competing phases and elements may have used one too. Put on one zero, their energies agreed within 0.13 meV per atom in nine of ten, but about one magnetic run in fifty ended in another state."}, "notes": ["The hull is built from a list of measured and predicted phases of these elements, in the same method. Most of those were relaxed by a learned potential and then loosely by DFT, which in a few left the potential's cell as it was.", "The formation energy leaves out zero-point energy, which matters with so much hydrogen.", "An organic compound can lie far above the hull and still keep, since its bonds change only over high barriers.", "The groups are judged by their atoms' distances, and leave out bonds to metals.", "A label such as C1 counts that element's sites, in the structure's order.", "The formation energy is relative to bcc Na, graphite, O₂ molecules, N₂ molecules and H₂ molecules.", "Our list of phases has no other structure of this formula, so none was compared.", "The gap in r²SCAN+rVV10 is typically 20 to 30% too narrow, by our tests."], "values": {"formation_energy_eV_per_atom": -0.513, "energy_above_hull_meV_per_atom": 155, "cohesive_energy_eV_per_atom": 4.12, "band_gap_eV": 5.31, "gap_is_direct": true, "least_direct_gap_eV": 5.31, "density_g_per_cm3": 1.7, "volume_Å3_per_atom": 8.65, "magnetic_order": "none", "covalent_groups_of_non_metals_per_formula_unit": {"C2H3N4": 1, "H2O": 2}, "dimensions_of_bonding": 1, "is_polar": false, "nearest_neighbours_Å": {"O–H": 0.98, "C–H": 1.09, "N–N": 1.31, "C–N": 1.34, "Na–O": 2.4}, "neighbours": {"Na": "4 O at 2.40 Å and 2 N at 2.51 Å [NaO₄N₂ octahedron, angles 78 to 112°; 1 more N at 3.16 Å]", "C1": "2 N at 1.34 Å (111° apart) and 1 C at 1.48 Å", "C2": "3 H at 1.09 Å and 1 C at 1.48 Å", "O": "2 H at 0.98 Å (105° apart) and 2 Na at 2.40 Å (Na–O–Na 93°)", "N1": "1 C at 1.34 Å, 1 N at 1.34 Å (C–N–N 105°) and 1 Na at 2.51 Å", "N2": "2 N at 1.31 and 1.34 Å (109° apart)", "N3": "2 N at 1.31 and 1.34 Å (109° apart) and 1 Na at 2.51 Å", "N4": "1 C at 1.34 Å and 1 N at 1.34 Å (C–N–N 105°)", "H1 and H3": "1 C at 1.09 Å", "H2 and H4": "1 O at 0.98 Å, facing 1 N at 1.89 to 1.93 Å (O–H···N 170 to 177°)"}, "shortest_distances_of_other_pairs_Å": {"Na–Na": 3.47}, "lowest_mixture_of_other_formulas": [{"formula": "NH4CH2O2N", "space_group": "Ibam", "share_of_atoms": 0.344, "formation_energy_eV_per_atom": -0.731, "structure_is_from": "the Materials Project"}, {"formula": "NH3", "space_group": "P2_13", "share_of_atoms": 0.25, "formation_energy_eV_per_atom": -0.365, "structure_is_from": "the Materials Project"}, {"formula": "NaCON", "space_group": "R-3c", "share_of_atoms": 0.25, "formation_energy_eV_per_atom": -1.156, "structure_is_from": "our own calculations"}, {"formula": "C3H6N6", "space_group": "P2_1/c", "share_of_atoms": 0.156, "formation_energy_eV_per_atom": -0.23}], "energy_above_that_mixture_meV_per_atom": 155}, "measured": ["Measured at an unlisted temperature: a = 6.960 Å, b = 7.029 Å and c = 12.127 Å (Zhang et al., Dalton transactions, 2006; COD 7007138). The relaxed volume is 6.7% smaller. In the measured cell, the relaxed fractional coordinates put every atom but H within 0.08 Å of its measured place, and every H within 0.32 Å. A measured place of H is often rough, above all where it was found with X-rays, which hardly see H and put it too near the atom that it is bonded to.", "Measured: volume 9.27 Å³/atom (293 K, diffraction)."], "structure": {"cell": {"a": 6.833, "b": 6.748, "c": 12.01}, "sites": [["Na", "4c", 0.1331, 0.25, 0.2241], ["C", "4c", 0.1182, 0.25, 0.518], ["C", "4c", 0.3339, 0.25, 0.5282], ["O", "8d", 0.1263, 0.5098, 0.7796], ["N", "4c", 0.0169, 0.25, 0.4228], ["N", "4c", 0.3163, 0.25, 0.938], ["N", "4c", 0.3284, 0.25, 0.0469], ["N", "4c", 0.4974, 0.25, 0.8946], ["H", "4c", 0.3751, 0.25, 0.6157], ["H", "8d", 0.0777, 0.0789, 0.7212], ["H", "8d", 0.1028, 0.6197, -0.0115], ["H", "8d", 0.1755, 0.0778, 0.8379]], "relaxed_in": "r²SCAN+rVV10", "before_relaxation": {"source": "a measured one from the Crystallography Open Database", "space_group": "Pnma", "cell": {"a": 6.96, "b": 7.029, "c": 12.127}, "sites": [["Na", "4c", 0.1396, 0.25, 0.2267], ["C", "4c", 0.1122, 0.25, 0.5191], ["C", "4c", 0.3244, 0.25, 0.5303], ["O", "8d", 0.1206, 0.514, 0.78], ["N", "4c", 0.0155, 0.25, 0.4246], ["N", "4c", 0.3152, 0.25, 0.939], ["N", "4c", 0.3288, 0.25, 0.047], ["N", "4c", 0.492, 0.25, 0.8952], ["H", "4c", 0.365, 0.25, 0.6], ["H", "8d", 0.094, 0.057, 0.729], ["H", "8d", 0.124, 0.649, 0.004], ["H", "8d", 0.158, 0.057, 0.826]]}}, "notes_on_the_results": {"notes": ["DFT reaches this structure both by itself and after a learned potential has taken the relaxation's first steps. No distortion of lower symmetry was looked for, except any that an order of spins or orbitals brings, so the crystal may be unstable against one.", "Its volume ends 7% smaller than in the measured structure from which it began. The calculation leaves out thermal and zero-point expansion.", "Through its 4 O and 2 N, Na shares edges with 2 Na. That count leaves out C.", "The strongest bonds, judged by their lengths, form chains, and the shortest contact between those is N–H at 1.89 Å. Between atoms other than H it is O–N at 2.87 Å.", "No moments survive from a start with parallel spins.", "The band gap is direct, at a point near k = (0.33, 0, 0). Here k is in the reciprocal axes of the conventional cell."]}, "run_times": {"relaxation_and_ground_state": ["The learned potential PET-MAD, first guess at the structure, which DFT may not use (64 atoms): 30 s on 4 vCPUs (AMD EPYC).", "r²SCAN+rVV10 single point, 2 runs (64 atoms, 18 k-points, spin-polarised): 12 to 14 s each on 16 vCPUs (AMD EPYC).", "r²SCAN+rVV10 relaxation, 4 runs (64 atoms): from 17 s (64 k-points, 2 steps) to 27 s (18 k-points, 11 steps) on 16 vCPUs (AMD EPYC), summing to 86 s.", "r²SCAN+rVV10 single point with band energies, 2 runs (64 atoms, 18 k-points): 13 s (bands at 25 k-points) and 26 s (bands at 55 k-points) on 16 vCPUs (AMD EPYC).", "Together these used 42 vCPU-minutes."]}}